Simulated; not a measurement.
{"formula": "LiSb3O8", "space_group": "P2_1/c", "property": "band gap", "method": {"name": "HSE06, without phonons or spin–orbit coupling, but for the values that name the coupling", "program": "dft", "known_error": "In our tests on 31 oxides and halides of Zn, Cd, Ga, In, Ge, Sn or Sb, HSE06's gap was nearly always narrower than the measured one, by 0.55 eV on average."}, "notes": ["The change that spin–orbit coupling makes to the gap is from HSE06 made self-consistent with it."], "values": {"band_gap_eV": 3.04, "gap_type": "direct", "valence_top_at": "Γ", "conduction_bottom_at": "Γ", "least_direct_gap_eV": 3.04, "band_gap_with_spin_orbit_eV": 3.05, "least_direct_gap_with_spin_orbit_eV": 3.05}, "structure": {"cell": {"a": 5.624, "b": 4.721, "c": 10.3, "beta": 96.45}, "sites": [["Li", "2a", 0, 0, 0], ["Sb", "2d", 0.5, 0, 0.5], ["Sb", "4e", 0.2367, 0.0211, 0.7513], ["O", "4e", 0.0139, 0.1903, 0.1764], ["O", "4e", 0.2352, 0.6687, 0.0815], ["O", "4e", 0.2825, 0.2063, 0.9205], ["O", "4e", 0.4785, 0.7176, 0.8259]], "relaxed_in": "r²SCAN", "starting_structure": "a measured one from the Crystallography Open Database"}, "ground_state": {"method": "r²SCAN", "program": "dft", "energy_above_hull_meV_per_atom": 0, "band_gap_eV": 1.97, "band_gap_with_spin_orbit_eV": 1.97, "magnetic_order": "none"}, "run_times": {"this_property": ["HSE06 single point with band energies (24 atoms, 32 k-points, bands at 3 k-points): 43 s on 16 vCPUs (AMD EPYC).", "HSE06 single point (24 atoms, 18 k-points): 12 s on 16 vCPUs (AMD EPYC).", "HSE06+SOC single point (24 atoms, 18 k-points): 92 s on 16 vCPUs (AMD EPYC).", "Together these used 39 vCPU-minutes."]}}